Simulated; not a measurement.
{"formula": "Hf2InP", "space_group": "R-3m", "property": "optical response and colour of a metal", "method": {"name": "r²SCAN", "program": "dft", "known_error": "In our tests on 21 metals, its reflectance near 633 nm missed the measured one by 4 percentage points in the median, but by 19 to 28 in copper, TiN and AuAl₂, and in an earlier test by 38 in VN."}, "notes": ["The spectrum is that of independent particles, without local fields or spin–orbit coupling. The free electrons' damping isn't calculated, but taken as 0.1 eV. The transitions between bands are smeared by 0.1 eV, and their lifetimes, which would smooth peaks and dips, are left out.", "A reflectance is a flat surface's at normal incidence, and the colour is that of its mirror reflection in daylight. They and ε are means over polarisations. The film is free-standing and has that mean ε, and the sunlight is AM1.5G. The sphere is far smaller than the wavelength, and a value for a range is a mean over photon energy.", "The lowest plasmon is taken as the first energy at which ε₁ rises through zero with an ε₂ under 2, or under 5 if that zero is sharp. The strongest peak of energy loss can lie far higher. Over 8 eV ε₁ often grazes zero, so the plasmon can be many eV wide, and another zero could have counted. Its energy hasn't been tested against measurement."], "values": {"unscreened_plasma_energy_of_free_electrons_eV": 3.44, "polarisation_of_plasmon_and_onset": "none, as they are those of the mean ε", "lowest_plasmon_eV": 15.08, "interband_onset_eV": null, "reflectance_percent": {"450 nm": 54, "550 nm": 55, "633 nm": 53, "650 nm": 54}, "permittivity_at_633_nm": {"ε1": 1.7, "ε2": 21}, "interband_ε2": {"0.5 eV": 36, "0.75 eV": 40, "1 eV": 34, "1.25 eV": 30, "1.5 eV": 32, "2 eV": 20, "3 eV": 15, "5 eV": 8.8}, "colour_CIELAB": {"L*": 79, "a*": -2, "b*": 0, "C*": 2}, "sunlight_absorbed_by_an_opaque_piece_percent": 44, "daylight_through_a_10_nm_film_percent": 21, "width_of_hyperbolic_range_eV": 0.0, "absorption_of_a_small_sphere_in_water_um2_per_um3": {"400 to 700 nm": 13, "700 to 1350 nm": 4.4}, "mean_interband_ε2_from_800_to_2500_nm": 34}, "structure": {"cell": {"a": 3.542, "c": 22.724}, "sites": [["Hf", "6c", 0, 0, 0.2311], ["In", "3a", 0, 0, 0], ["P", "3b", 0, 0, 0.5]], "relaxed_in": "r²SCAN", "starting_structure": "a calculated one from the Alexandria database"}, "ground_state": {"method": "r²SCAN", "program": "dft", "energy_above_hull_meV_per_atom": 74, "magnetic_order": "none"}, "notes_on_the_results": {"notes": ["The free electrons' plasma energy is 3.44 eV (3.4 across c and 3.5 along c). The mean ε₁ first rises through zero at 0.50 eV, but with an ε₂ of 46 that is too damped to count as a plasmon. The lowest zero that is sharp, or has little loss, is the plasmon at 15.08 eV.", "Up to 8 eV, the mean ε₂ of the transitions between bands has a local peak of 40 at 0.7 eV. It is already over 1 at 0.3 eV, the lowest energy that is looked at, so no onset is given. A clear window, in which it stays under 1 just above the plasmon, is looked for only where the plasmon lies under 5 eV.", "At 633 nm, by axis, ε is −2.6 + 24i across c and 10 + 14i along c. Depending on the polarisation, it reflects 58% across c and 43% along c, a contrast of 16 points by the unrounded values.", "The absorption of a small sphere of it in water has no strong, clear peak between 0.5 and 5 eV, but rises to 59 μm² per μm³ by 5 eV. The sphere's plasmon needs ε₁ near −3.5 and a small ε₂.", "From 2.19 eV to 4.04 eV, ε₁ is negative for one polarisation and positive for another, and that is the widest of several such stretches. But to count as hyperbolic it has to be larger in size than ε₂ in both, and no such range is 0.05 eV wide. Within that stretch it comes nearest at 2.80 eV, where ε is −4.4 + 17i across c and 5.0 + 19i along c."]}, "run_times": {"this_property": ["r²SCAN single point with independent-particle optics (4 atoms, 800 k-points, 71 bands, k·p interpolation between the k-points): 43 s on 4 vCPUs (Intel Xeon)."]}}